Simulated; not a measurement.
{"formula": "TaVCo2", "space_group": "P4/mmm", "property": "magnetic ground state among collinear orders", "method": {"name": "r²SCAN", "program": "dft", "known_error": "On metals of V to Ni other than oxides and halides in our tests, it told rightly whether a magnet has a net moment or is an antiferromagnet in 82 of 96, made strong magnets' net moments 14% too large on average, and gave moments to 13 of 22 that have no magnetic order. Its competing phases and elements may have used any of our builds. Put on one zero, their energies agreed within 0.13 meV per atom in nine of ten, but about one magnetic run in fifty ended in another state."}, "notes": ["The moments are spins alone, and a site's is that within a sphere whose radius is about 0.4 of its atom's shortest bond.", "The values with spin–orbit coupling rest on a further run, with no atom moved and the spins started along c. All the others leave it out.", "The polarisation is averaged over about 0.1 eV.", "Moments that are too large can reverse the polarisation's sign, as they do in iron.", "r²SCAN puts the magnetic metals Cr, Fe and Co too low in energy beside many of their compounds, so one that has been made can seem unstable, most of all where that element is among its competing phases.", "In our tests r²SCAN made most magnetic metals' net moments too large, a few by over half. A weak moment can be several times too large, and even a large one may not be real."], "caution": "Some of these results are doubtful; see the notes after them.", "structure": {"cell": {"a": 2.988, "c": 5.963}, "sites": [["Ta", "1a", 0, 0, 0], ["V", "1b", 0, 0, 0.5], ["Co", "2h", 0.5, 0.5, 0.2634]], "relaxed_in": "r²SCAN", "starting_structure": "a calculated one from the Alexandria database"}, "values": {"magnetic_order": "ferromagnetic", "kind_of_order_is_decided_in_this_method": true, "net_moment_μB_per_formula_unit": 3.85, "magnetisation_T": 0.84, "site_moments_μB": {"Ta": 0.1, "V": 0.67, "Co": 1.59}, "spin_polarisation_at_fermi_level_percent": 61, "with_spin_orbit": {"sizes_of_spin_moments_μB": {"V": 0.68, "Co": 1.59}, "net_spin_moment_μB_per_formula_unit": 3.86}, "without_it_on_the_same_k_points": {"sizes_of_spin_moments_μB": {"V": 0.68, "Co": 1.59}, "net_spin_moment_μB_per_formula_unit": 3.86}, "list_of_orders": [{"order": "parallel spins", "energy_meV_per_magnetic_atom": 0}, {"order": "spins opposed in none of the Co–Co pairs at 2.82 Å, none at 2.99 Å and all at 3.14 Å", "energy_meV_per_magnetic_atom": 19.7}, {"order": "spins opposed in none of the Co–Co pairs at 2.82 Å, all at 2.99 Å and all at 3.14 Å (no moment on V)", "energy_meV_per_magnetic_atom": 40}, {"order": "spins opposed in all of the Co–Co pairs at 2.82 Å, half at 2.99 Å and all at 3.14 Å (no moment on V)", "energy_meV_per_magnetic_atom": 44}]}, "ground_state": {"method": "r²SCAN", "program": "dft", "energy_above_hull_meV_per_atom": 31}, "notes_on_the_results": {"notes": ["By their coarse meshes of k-points, the list's energies can be several meV off.", "The crystal lies 31 meV per atom above another structure of this formula, one from our own calculations in space group Fm-3m.", "This is the lowest state found from 20 collinear starts. The list's distances and energies, per V or Co atom, are from rougher runs with fewer k-points, on the structure relaxed from parallel spins. With the two compared states relaxed and with the full k-points, the best other state lies 18.4 meV per V or Co atom higher. The list leaves out further states, from +46 up."]}}